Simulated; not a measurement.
{"series": "Loss of CO from Hf(CO)Z4 as a neutral molecule, in the gas", "what_changes": "the ligand Z, which stays", "about": "These values are gathered from the members' own records, and the series may have further members that aren't given here. A pair of members is compared in the methods that have both. The methods disagree on it if two put it in opposite orders, each by more than any stated margin, and it's otherwise too close to tell if one is within that margin. Signs are counted likewise. A percentage is null where the mean size is within the margin. Agreement between methods doesn't show that they're right.", "quantities": [{"quantity": "the reaction's enthalpy at 298 K, in kJ/mol", "methods_and_checks": ["Single points, in Gaussian bases, on PBE0-D3(BJ) structures, with shared vibrational and spin–orbit terms. CCSD(T) is in a triple-zeta basis, with MP2's correction to quadruple zeta. A member may never have been made. The check that follows covers only the members that are marked as within it. On 25 measured binding enthalpies of neutral ligands (mostly CO on transition metals, and amines and ethers on group 13), ωB97M-V is off by a mean of 13 kJ/mol (12%), and misses the marks that were set beforehand."], "members": [{"member": "HfF4(CO) (Z = F)", "ωB97M-V": 27.5, "PBE0-D3(BJ)": 27.1, "r²SCAN-D4": 29.3, "ωB97M(2)": 30.3, "CCSD(T)": 27.3}, {"member": "HfCl4(CO) (Z = Cl)", "ωB97M-V": 20.3, "PBE0-D3(BJ)": 25.7, "r²SCAN-D4": 26.1, "ωB97M(2)": 23.4, "CCSD(T)": 19.5}, {"member": "Hf(NMe2)4(CO) (Z = NMe2, dimethylamido)", "ωB97M-V": 9.4, "PBE0-D3(BJ)": 19.0, "r²SCAN-D4": 27.5, "ωB97M(2)": 12.2, "CCSD(T)": 9.8}, {"member": "Hf(OMe)4(CO) (Z = OMe, methoxo)", "ωB97M-V": 7.0, "PBE0-D3(BJ)": 8.0, "r²SCAN-D4": 9.1, "ωB97M(2)": 6.5, "CCSD(T)": 5.0}], "agreement": {"margin": 4.0, "all methods": {"on_each_member's_sign": {"agree": 4, "disagree": 0}, "on_each_pair's_order": {"agree": 2, "disagree": 0, "too_close_to_tell": 4}}, "PBE0-D3(BJ) against ωB97M-V": {"on_each_member's_sign": {"agree": 4, "disagree": 0}, "on_each_pair's_order": {"agree": 4, "disagree": 0, "too_close_to_tell": 2}, "mean_difference": 3.9, "mean_absolute_difference_as_percent_of_the_mean_size": 25.5, "mean_absolute_difference_in_changes_between_members_as_percent_of_their_mean_size": 47.5}, "r²SCAN-D4 against ωB97M-V": {"on_each_member's_sign": {"agree": 4, "disagree": 0}, "on_each_pair's_order": {"agree": 2, "disagree": 0, "too_close_to_tell": 4}, "mean_difference": 6.95, "mean_absolute_difference_as_percent_of_the_mean_size": 43.3, "mean_absolute_difference_in_changes_between_members_as_percent_of_their_mean_size": 72.7}, "ωB97M(2) against ωB97M-V": {"on_each_member's_sign": {"agree": 4, "disagree": 0}, "on_each_pair's_order": {"agree": 5, "disagree": 0, "too_close_to_tell": 1}, "mean_difference": 2.05, "mean_absolute_difference_as_percent_of_the_mean_size": 14.3, "mean_absolute_difference_in_changes_between_members_as_percent_of_their_mean_size": 14.9}, "CCSD(T) against ωB97M-V": {"on_each_member's_sign": {"agree": 4, "disagree": 0}, "on_each_pair's_order": {"agree": 5, "disagree": 0, "too_close_to_tell": 1}, "mean_difference": -0.65, "mean_absolute_difference_as_percent_of_the_mean_size": 5.3, "mean_absolute_difference_in_changes_between_members_as_percent_of_their_mean_size": 10.8}}}, {"quantity": "the length of the bond that breaks, in Å", "methods_and_checks": ["Relaxed in PBE0-D3(BJ), in the DFT code. On 33 measured gas-phase bond lengths, PBE0-D3(BJ) is off by a mean of 0.009 Å (0.5%), and passes the marks that were set beforehand."], "members": [{"member": "HfF4(CO) (Z = F)", "PBE0-D3(BJ)": 2.683}, {"member": "HfCl4(CO) (Z = Cl)", "PBE0-D3(BJ)": 2.542}, {"member": "Hf(NMe2)4(CO) (Z = NMe2, dimethylamido)", "PBE0-D3(BJ)": 2.548}, {"member": "Hf(OMe)4(CO) (Z = OMe, methoxo)", "PBE0-D3(BJ)": 2.897}]}]}